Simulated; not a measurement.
{"formula": "CrNi4", "space_group": "I4/m", "property": "a calculation that gave no result", "of": {"calculation": "the spins' linear response", "settings": {"transition": "Néel", "functional": "r2SCAN"}}, "method": {"name": "the spins' linear response, for the crystal as relaxed in r²SCAN", "program": "dft"}, "notes": ["The remaining notes are on the crystal's structure and ground state.", "r²SCAN puts the magnetic metals Cr, Fe and Co too low in energy beside many of their compounds, so one that has been made can seem unstable, most of all where that element is among its competing phases.", "r²SCAN can give a metal moments that are too large, or that the real one lacks, and can choose the wrong order."], "structure": {"cell": {"a": 5.565, "c": 3.491}, "sites": [["Cr", "2a", 0, 0, 0], ["Ni", "8h", 0.1982, 0.4007, 0]], "relaxed_in": "r²SCAN", "starting_structure": "a calculated one, made by putting other elements into a structure from the Materials Project or the Crystallography Open Database and relaxing it with the learned potential PET-OMat"}, "ground_state": {"method": "r²SCAN", "program": "dft", "energy_above_hull_meV_per_atom": 45, "magnetic_order": "antiferromagnetic"}, "notes_on_the_results": {"notes": ["The calculation in r²SCAN gave no ordering temperature. The response couldn't be completed, as happens where a moment dies on the finer mesh or the state is unstable, so there are no values."]}, "run_times": {"this_calculation": ["r²SCAN single point (10 atoms, 128 k-points, spin-polarised, light settings): 11 s on 4 vCPUs (AMD EPYC).", "r²SCAN single point with exchange couplings, stopped by an error (10 atoms, 1,000 k-points, spin-polarised): 6.4 min on 16 vCPUs (AMD EPYC).", "Together these used 1.7 vCPU-hours."]}}